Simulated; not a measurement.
{"formula": "YOCl", "space_group": "R-3m", "property": "large polarons", "method": {"name": "r²SCAN+rVV10, by Fröhlich's model and Feynman's solution of it, from the band masses, the Born charges and the vibrations at Γ, with the response to a field in r²SCAN", "program": "dft", "known_error": "In our tests on six simple semiconductors and halides, the electrons' coupling lay within 20% of the value that follows from measurements in five (listed by Devreese, arXiv:cond-mat/0004497) and was half of it in CuCl (whose measured phonon we took from memory), and holes, edges of d or f bands and compounds of Pb, Bi or Po weren't tested."}, "notes": ["Masses are in electron masses, at the polar phonons' energy from each band edge, and α is the Fröhlich coupling. The model leaves out short-range forces, which can trap a carrier whatever its α.", "Here k is in the reciprocal vectors of the cell that is given.", "The remaining notes are on the crystal's structure and ground state.", "The gap in r²SCAN+rVV10 is typically 20 to 30% too narrow, by our tests."], "structure": {"cell": {"a": 3.782, "c": 27.903}, "sites": [["Y", "6c", 0, 0, 0.2178], ["O", "6c", 0, 0, 0.1364], ["Cl", "6c", 0, 0, 0.387]], "relaxed_in": "r²SCAN+rVV10", "starting_structure": "a calculated one from the Materials Project"}, "values": {"electron_frohlich_coupling": null, "electron_polaron_binding_meV": null, "electron_polaron_mass_m_e": null, "hole_frohlich_coupling": 4.79, "hole_polaron_binding_meV": 279, "hole_polaron_mass_m_e": null, "mean_longitudinal_polar_phonon_meV": 54}, "ground_state": {"method": "r²SCAN+rVV10", "program": "dft", "energy_above_hull_meV_per_atom": 0, "magnetic_order": "none"}, "notes_on_the_results": {"notes": ["ε∞ is 3.38 and ε₀ is 7.54, and 1/ε∞ − 1/ε₀, as a mean over directions, is 0.160. The longitudinal polar modes that screen most lie between 25 and 71 meV.", "Electrons, at a point near k = (0.33, 0.33, 0.5): by our interpolation, one of their bands is flat, or curves the other way, in some direction, so no mass is given, and the model isn't applied.", "Holes, at Γ: the conductivity mass is 2.6, and α uses ⟨√m⟩² = 3.3. Summed over the polar modes, α is 4.79, and with a mean phonon of 54 meV the length √(ħ/2mω) is 4.6 Å. The polaron is bound by 279 meV, and its mass is 11. With the band's anisotropy, the coupling adds to the polaron's mass, to first order, as α = 5.62 would in a round band. By direction and band, the masses run from about 0.77 to 6.7 or more, so one mass stands for them only roughly. The polaron's mass counts as no value, since at so strong a coupling it rises steeply with any error in α, and the carrier may trap itself.", "Each band within 0.12 eV of an edge is calculated out to 0.4 Å⁻¹ from it, and interpolated smoothly between the calculated directions. The conductivity mass is from the carriers' mean squared speed in those bands, by Boltzmann's weights. Their kT is set to two fifths of the phonons' energy, so that a parabolic band's current would be carried at that energy.", "For the coupling and the range of masses, a band is taken as a parabola in each direction, which understates α and the polaron's mass where it flattens further out. Where it doesn't reach the phonons' energy, the parabola is fitted where it comes nearest to that, and is rough. In the coupling, a split-off band counts by its Boltzmann factor at 300 K, or is left out if it's over 0.04 eV away and flat in some direction. A polaron's mass is the conductivity mass times the factor that Feynman's whole solution gives for the ellipsoid that best fits its band."]}, "run_times": {"this_property": ["r²SCAN+rVV10 finite-difference Γ-point phonons with their ground state (6 atoms, 100 k-points): 12 s on 16 vCPUs (AMD EPYC).", "r²SCAN DFPT permittivity and Born charges with their ground state (6 atoms, 100 k-points, further k-points of its own for the field's response): 20 s on 4 vCPUs (AMD EPYC).", "r²SCAN+rVV10 single point with band energies, 3 runs (6 atoms, 100 k-points): from 5 s (bands at 1 k-point) to 11 s (bands at 197 k-points) on 4 vCPUs (AMD EPYC), summing to 24 s.", "r²SCAN+rVV10 single point with band energies (6 atoms, 100 k-points, bands at 197 k-points): 17 s on 4 vCPUs (Intel Xeon).", "Together these used 7.3 vCPU-minutes."]}}